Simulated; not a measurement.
{"formula": "Ba2ScAlTe5", "space_group": "Cmc2_1", "property": "lattice thermal conductivity", "of": {"temperature_K": 300}, "method": {"name": "the phonons' Boltzmann equation with three-phonon, four-phonon and isotope scattering, and wave-like tunnelling between branches, on forces from r²SCAN+rVV10", "program": "The DFT code, phono3py 4.13 and FourPhonon 1.3, with our own scripts for the force constants", "known_error": "In our test of r²SCAN near 300 K on 44 crystals that are bonded in three dimensions, it lay typically 13% above single crystals' measured values and 50% above polycrystals', and one in ten was off by a factor of 2."}, "notes": ["The crystal is taken as perfectly ordered, and any mixing of its elements on one kind of site, as in a solid solution, would usually lower the conductivity, and greatly if their masses differ widely.", "The conductivity is a mean over directions, for the perfect lattice as it is at 0 K, whether or not that survives to this temperature.", "The force constants were fitted to the forces in 78 randomly displaced supercells, with Born charges found by perturbation theory with r²SCAN.", "The strongest bonds set the cubic forces' share, which says little of a loosely held atom.", "The carriers' medians are weighted by the heat that each mode carries, and that of the free path needn't be the product of the other two. These medians follow whichever modes still carry the heat, so more scattering can raise them.", "The carriers' speed along a direction is only its part that way, and the figures that name no direction are of the mean.", "Branches are counted from the lowest at each wavevector.", "The phonons' mesh has 390 wavevectors, and a listed mode's share of the heat is that of all its equivalent wavevectors together. The modes nearest Γ also stand for the longer waves that the mesh misses, so their shares, and those of the lowest frequencies, depend on the mesh.", "Tunnelling between branches is in the conductivity, and is left out of the shares of the heat and of the medians.", "An element's sites are numbered in the order in which the structure lists them.", "Wavevectors q are in the reciprocal axes of the conventional cell. After ≡ comes the shortest equivalent one.", "The values leave out spin–orbit coupling.", "The remaining notes are on the crystal's structure and ground state.", "The gap in r²SCAN+rVV10 is typically 20 to 30% too narrow, by our tests.", "With spin–orbit coupling a gap in r²SCAN+rVV10 is usually too narrow, so it needn't be nearer the real one than the gap without."], "structure": {"cell": {"a": 4.408, "b": 19.972, "c": 14.038}, "sites": [["Ba", "4a", 0, 0.1219, 0], ["Ba", "4a", 0, 0.1288, 0.3675], ["Sc", "4a", 0, 0.2065, 0.6626], ["Al", "4a", 0, 0.4367, 0.2573], ["Te", "4a", 0, 0.0496, 0.6493], ["Te", "4a", 0, 0.2952, 0.0271], ["Te", "4a", 0, 0.3093, 0.3109], ["Te", "4a", 0, 0.3479, 0.6819], ["Te", "4a", 0, 0.5004, 0.4161]], "relaxed_in": "r²SCAN+rVV10", "starting_structure": "a calculated one from the Alexandria database"}, "values": {"conductivity_W_per_m_K": 1.4, "conductivity_by_axis_W_per_m_K": {"a": 2.6, "b": 0.63, "c": 0.94}, "isotopically_pure_conductivity_W_per_m_K": 1.4, "conductivity_in_100_nm_grains_W_per_m_K": 1.1, "conductivity_by_axis_within_one_100_nm_grain_W_per_m_K": {"a": 2.1, "b": 0.44, "c": 0.7}, "frequency_below_which_heat_is_carried_in_100_nm_grains_cm-1": {"50%": 42, "90%": 105}, "percent_of_heat_by_the_lowest_three_branches_in_100_nm_grains": 40, "lattice_thermal_diffusivity_mm2_per_s": 1.2, "isochoric_heat_capacity_MJ_per_m3_K": 1.16, "heat_carriers": {"median_free_path_nm": 19, "median_speed_km_per_s": 1.5, "median_lifetime_ps": 11, "percent_of_heat_capacity_that_carries_half_the_heat": 1.5}, "heat_carriers_along_the_best_direction": {"median_speed_km_per_s": 1.3, "median_lifetime_ps": 9.7, "percent_of_heat_capacity_that_carries_half_the_heat": 1.7}, "heat_carriers_along_the_worst_direction": {"median_speed_km_per_s": 1.1, "median_lifetime_ps": 23, "percent_of_heat_capacity_that_carries_half_the_heat": 0.18}, "frequency_below_which_heat_is_carried_cm-1": {"50%": 33, "90%": 93}, "percent_of_heat_by_frequency_cm-1": {"0 to 20": 25, "20 to 40": 33, "40 to 60": 19, "60 to 80": 9, "80 to 100": 5, "100 to 120": 2, "120 to 140": 1, "140 to 160": 0, "160 to 180": 1, "over 180": 4}, "percent_of_heat_by_branch": {"1": 20, "2": 16, "3": 16, "4": 9, "5": 4, "6": 3, "7 to 54": 33}, "modes_that_carry_the_most_heat": [{"branch": 3, "at": "q = (1/13, 0, 0)", "equivalent_wavevectors": 2, "frequency_cm-1": 21, "speed_km_per_s": 3.5, "lifetime_ps": 51, "percent_of_heat": 3.6}, {"branch": 1, "at": "q = (1/13, 0, 1/5)", "equivalent_wavevectors": 4, "frequency_cm-1": 13, "speed_km_per_s": 1.8, "lifetime_ps": 91, "percent_of_heat": 2.7}, {"branch": 3, "at": "q = (0, 0, 1/5)", "equivalent_wavevectors": 2, "frequency_cm-1": 14, "speed_km_per_s": 2.9, "lifetime_ps": 67, "percent_of_heat": 2.3}, {"branch": 3, "at": "q = (1/13, 1/3, 0)", "equivalent_wavevectors": 4, "frequency_cm-1": 27, "speed_km_per_s": 3.3, "lifetime_ps": 22, "percent_of_heat": 2.2}, {"branch": 4, "at": "q = (1/13, 1/3, 1/5)", "equivalent_wavevectors": 8, "frequency_cm-1": 32, "speed_km_per_s": 3.1, "lifetime_ps": 12, "percent_of_heat": 1.8}, {"branch": 1, "at": "q = (1/13, 1/3, 1/5)", "equivalent_wavevectors": 8, "frequency_cm-1": 16, "speed_km_per_s": 1.9, "lifetime_ps": 31, "percent_of_heat": 1.7}, {"branch": 1, "at": "q = (1/13, 0, 0)", "equivalent_wavevectors": 2, "frequency_cm-1": 12, "speed_km_per_s": 2.0, "lifetime_ps": 77, "percent_of_heat": 1.7}, {"branch": 2, "at": "q = (0, 1/3, 0)", "equivalent_wavevectors": 2, "frequency_cm-1": 11, "speed_km_per_s": 2.0, "lifetime_ps": 80, "percent_of_heat": 1.6}], "heat_capacity_weighted_anharmonic_linewidth_percent_of_frequency": 1.7, "cubic_forces_at_classical_thermal_displacements_percent_of_harmonic": 21, "four_phonon_percent_of_heat_carrying_phonons_scattering": 9, "tunnelling_percent_of_conductivity": 8}, "ground_state": {"method": "r²SCAN+rVV10", "program": "dft", "energy_above_hull_meV_per_atom": 7, "magnetic_order": "none"}, "notes_on_the_results": {"notes": ["The conductivity would be 10% higher without four-phonon scattering, and 2% lower in the relaxation-time approximation.", "Our own correction for the longest sound waves, which phono3py's mesh samples poorly, gives 11% of the conductivity.", "The grains' walls are taken to scatter every phonon. The conductivity in grains includes 0.11 W/(m K) of tunnelling, which was calculated again with the walls' scattering added to the modes' widths. The values by axis within one grain include tunnelling.", "Tunnelling isn't calculated again for the mean values without four-phonon scattering and with one isotope of each element, but is held at 0.11 W/(m K).", "By the fitted force constants, the lowest optical mode at Γ is 24 cm⁻¹, with 66% of its kinetic energy on Te (23% on Te1 and 17% on Te2) and 29% on Ba (15% on Ba2 and 14% on Ba1); and the lowest mode of the waves that double the cell, at the zone-boundary point q = (1, 0, 0) ≡ (0, 1, 0), is 16 cm⁻¹, moving the atoms mostly along c, with 51% of its kinetic energy on Te (18% on Te4 and 17% on Te2) and 43% on Ba (24% on Ba2 and 19% on Ba1). Under 40 cm⁻¹ the fit can be off by tens of cm⁻¹, and can hide a weak instability. A mode can be low because its atoms are heavy, so these shares needn't show which atom is held most loosely.", "A separate calculation of its harmonic spectrum, by frozen waves, found no imaginary mode at its own wavevectors."]}, "run_times": {"this_property": ["Drawing of randomly displaced supercells: 1 s on 4 vCPUs (AMD EPYC).", "r²SCAN+rVV10 single point, 82 runs: from 10 s (72 atoms, 2 k-points) to 2.0 min (90 atoms, 2×2×2 k-mesh) on 16 vCPUs, summing to 47 min.", "r²SCAN DFPT permittivity and Born charges with their ground state (18 atoms, 81 k-points, further k-points of its own for the field's response): 3.1 min on 16 vCPUs (Intel Xeon).", "phono3py and FourPhonon, phonon Boltzmann transport with three-phonon scattering and randomly sampled four-phonon processes, after a fit of force constants to given forces (18 atoms, 390 three-phonon q-points): 4.2 min on 16 vCPUs (AMD EPYC).", "Together these used 14 vCPU-hours."]}}